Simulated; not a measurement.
{"formula": "Y6GeSb2Se3", "space_group": "C2/m", "property": "orbital make-up of the electronic states", "method": {"name": "r²SCAN+rVV10, with Löwdin's projections of the states", "program": "our DFT code", "known_error": "In our tests on 61 crystals, our DFT code and VASP agreed within 0.05 eV on a centre and 1 point on a share nine times in ten, but another choice of orbitals often changes a share by 10 to 60% of itself, and typically moves a centre by 0.1 eV, or by 0.3 for an early metal's d and 0.7 for a metal's p."}, "notes": ["Our DFT code projects the states on free atoms' orbitals, made orthogonal by Löwdin's method, and our own script averages over energy, so counts and shares are approximate.", "A shell's centre is the mean energy of the middle 80% of its filled states, over all its element's atoms, and its marks are the means around their 10% and 90% points. Its count includes its share of the bonds, so a formally empty shell has one too.", "Energies are from the Fermi level, and states are counted down to −17 eV. A shell may have gaps between its marks, so its centre is a mean and needn't be a level. Weight in a distant band can pull a mark far out, and the centre too.", "Densities of states are of both spins, and are converged to about 5%, except beside narrow peaks and in dips. Those at the Fermi level are averaged over about 0.1 eV, so beside a steep edge they take in its tail.", "The rest of the states lies in shells that aren't named, such as most elements' outer s, or in no orbital, as between the atoms. Most metals' empty p shells aren't projected on, so their neighbours' counts and shares take in part of that weight.", "The d shell of Y is wide enough to take in part of the neighbours' states, so its weight in the filled states and at the Fermi level can be too high.", "These states are calculated without spin–orbit coupling, which would split Sb 5p and Se 4p."], "structure": {"cell": {"a": 18.229, "b": 4.193, "c": 8.383, "beta": 102.71}, "sites": [["Y", "4i", 0.1603, 0, 0.0737], ["Y", "4i", 0.1632, 0, 0.589], ["Y", "4i", 0.4979, 0, 0.2345], ["Ge", "2a", 0, 0, 0], ["Sb", "4i", 0.3328, 0, 0.6654], ["Se", "2c", 0, 0, 0.5], ["Se", "4i", 0.3315, 0, 0.1655]], "relaxed_in": "r²SCAN+rVV10", "starting_structure": "a calculated one from the Alexandria database"}, "values": {"filled_shells": {"Y 4d": {"electrons_per_atom": 2.0, "centre_eV": null, "lower_mark_eV": null, "upper_mark_eV": -0.7}, "Ge 4s": {"electrons_per_atom": 1.3, "centre_eV": -8.41, "lower_mark_eV": -8.6, "upper_mark_eV": -7.5}, "Ge 4p": {"electrons_per_atom": 3.3, "centre_eV": -1.97, "lower_mark_eV": -3.5, "upper_mark_eV": -1.3}, "Sb 5s": {"electrons_per_atom": 1.5, "centre_eV": -9.88, "lower_mark_eV": -10.3, "upper_mark_eV": -8.9}, "Sb 5p": {"electrons_per_atom": 3.9, "centre_eV": -2.89, "lower_mark_eV": -4.4, "upper_mark_eV": -1.8}, "Se 4p": {"electrons_per_atom": 4.7, "centre_eV": -4.82, "lower_mark_eV": -5.7, "upper_mark_eV": -3.5}}, "states_at_the_fermi_level_per_eV_per_atom": 0.29, "mean_states_per_eV_per_atom_in_ranges_from_the_fermi_level": {"−1.5 to 0 eV": 0.2, "−0.3 to 0 eV": 0.26, "0 to 0.3 eV": 0.31, "0 to 1.5 eV": 0.51}, "shares_at_the_fermi_level_percent": {"Y 4d": 81, "Sb 5p": 6, "Se 4p": 5, "Ge 4p": 3, "the rest": 6}, "states_at_the_fermi_level_per_eV_per_atom_of_its_element": {"Y 4d": 0.47, "Ge 4s": 0.002, "Ge 4p": 0.089, "Sb 5s": 0.003, "Sb 5p": 0.096, "Se 4p": 0.057}}, "ground_state": {"method": "r²SCAN+rVV10", "program": "our DFT code", "energy_above_hull_meV_per_atom": 31, "magnetic_order": "none"}, "notes_on_the_results": {"notes": ["Part of Y 4d lies far down, among the s bands, which pull its lower mark down to −8.9 eV, and can pull its centre too, which comes out at −3.33 eV, so neither is given as a value.", "Within 1.5 eV of the Fermi level the density of states, per eV and atom and averaged over about 0.1 eV, is highest (0.85) at the upper end of that range. Within 1.5 eV of the Fermi level it is lowest (0.10) at −0.90 eV."]}, "run_times": {"this_property": ["Our DFT code, r²SCAN+rVV10 single point with density of states (12 atoms, 405 k-points, 2,048-point k-mesh for the density of states): 1.9 min on 16 vCPUs (AMD EPYC)."]}}